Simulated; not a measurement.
{"formula": "Th8Co3IrSe4", "space_group": "R-3m", "property": "vacancy", "of": {"defect": "Co vacancy", "charge": 0}, "method": {"name": "r²SCAN+rVV10 supercell, relaxed in a fixed cell", "program": "dft", "known_error": "In 25 pure metals the vacancy's energy was 0.3 eV from the measured one on average and up to 1.1 eV off; no alloy or metallic compound was checked, and of magnetic compounds only two oxides, whose O vacancies were 0.3 and 0.9 eV too high."}, "notes": ["It is in a supercell of 64 atoms that repeats every 11.8 Å.", "In the compound the chemical potential of Co is at most its element's, and wherever it is lower, the vacancy costs less by as much.", "The values leave out spin–orbit coupling."], "structure": {"cell": {"a": 8.065, "c": 21.81}, "sites": [["Th", "6c", 0, 0, 0.2353], ["Th", "18h", 0.1631, 0.8369, 0.0964], ["Co", "9d", 0.5, 0, 0.5], ["Ir", "3b", 0, 0, 0.5], ["Se", "3a", 0, 0, 0], ["Se", "9e", 0.5, 0, 0]], "relaxed_in": "r²SCAN+rVV10", "starting_structure": "a calculated one from the Alexandria database"}, "values": {"formation_energy_with_its_atom_put_in_its_element_eV": 1.2, "the_same_with_no_atom_moved_eV": 1.5, "element_as": "ferromagnetic fcc Co (space group Fm-3m, lower in r²SCAN+rVV10 than its usual form)", "change_of_net_moment_muB": 0.0}, "ground_state": {"method": "r²SCAN+rVV10", "program": "dft", "energy_above_hull_meV_per_atom": 35, "magnetic_order": "none"}, "notes_on_the_results": {"notes": ["Relaxing moves the nearest atoms: 6 Th by 0.08 Å outwards on average.", "A learned potential (PET-OMat) gave DFT its first guess, and found no other low minimum by pushing the atoms around this vacancy."]}, "run_times": {"this_property": ["The learned potential PET-OMat, relaxations of a supercell with a vacancy (63 atoms, 1 defect position): 28 s on 16 vCPUs (Intel Xeon).", "r²SCAN+rVV10 relaxation in a fixed cell, 2 runs (3×3×3 k-mesh): 82 s (64 atoms, 4 steps) and 97 s (63 atoms, 5 steps) on 16 vCPUs (AMD EPYC).", "r²SCAN+rVV10 single point, 5 runs: from 28 s (16 atoms, 432 k-points) to 17 min (63 atoms, 3×3×3 k-mesh, spin-polarised) on 16 vCPUs, summing to 35 min.", "r²SCAN+rVV10 single point (16 atoms, 108 k-points): 42 s on 4 vCPUs (Intel Xeon).", "Together these used 10 vCPU-hours.", "Its runs, timed or not, include those on the perfect crystal, but not any shared ones behind its element's energy."]}}